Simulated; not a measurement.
{"formula": "Na2MnSe2", "space_group": "Ibam", "property": "effective masses", "method": {"name": "r²SCAN+rVV10 without spin–orbit coupling or phonons, as the bare bands' conductivity masses, averaged over each edge's carriers at 300 K", "program": "The DFT code and BoltzTraP2 26.3.1", "known_error": "We have no test on magnets or on bands as narrow as its holes', whose masses depend strongly on the functional, and whose real carriers often hop as small polarons."}, "notes": ["A carrier's mass is the harmonic mean over directions.", "The distance to the next band is the least at one k-point, among the states within 0.1 eV of the edge.", "The moments are held in their order, which a real crystal may have lost at 300 K. Another order, even of nearly the same energy, can halve or double a heavy mass.", "Coordinates of k are in the reciprocal axes of the conventional cell.", "The remaining notes are on the crystal's structure and ground state.", "Without a U, the gap in r²SCAN+rVV10 of a compound with moments on an open d shell can be several times too narrow.", "r²SCAN+rVV10 can choose the wrong magnetic order, or give one to a crystal that really has none."], "structure": {"cell": {"a": 6.757, "b": 11.708, "c": 5.946}, "sites": [["Na", "8j", 0.1523, 0.3591, 0], ["Mn", "4a", 0, 0, 0.25], ["Se", "8j", 0.2216, 0.1154, 0]], "relaxed_in": "r²SCAN+rVV10", "starting_structure": "a calculated one from the Alexandria database"}, "values": {"electron_mass_mₑ": 0.53, "electron_masses_by_direction_mₑ": {"along a": 0.38, "along c": 0.56, "along b": 0.83}, "electron_density_of_states_mass_mₑ": 0.5, "effective_density_of_conduction_states_at_300_K_per_cm3": 8.8e+18, "conduction_bottom_at": "Γ", "distance_to_the_next_conduction_band_of_its_spin_eV": 0.34, "hole_mass_mₑ": 3.6, "hole_masses_by_direction_mₑ": {"along c": 2.1, "along b": 4.0, "along a": 10}, "hole_density_of_states_mass_mₑ": 6.5, "effective_density_of_valence_states_at_300_K_per_cm3": 4.1e+20, "valence_top_at": "near k = (0, 0, 0.46)", "distance_to_the_next_valence_band_of_its_spin_eV": 0.12}, "ground_state": {"method": "r²SCAN+rVV10", "program": "dft", "energy_above_hull_meV_per_atom": 0, "magnetic_order": "antiferromagnetic"}, "run_times": {"this_property": ["r²SCAN+rVV10 single point with band energies, 6 runs (10 atoms, 200 k-points, spin-polarised): from 20 s (bands at 37 k-points) to 61 s (bands at 320 k-points) on 16 vCPUs (AMD EPYC), summing to 3.5 min.", "BoltzTraP2, band interpolation and Boltzmann transport (10 atoms, 14 bands, 519 irreducible k-points): 23 s on 4 vCPUs (Intel Xeon).", "Together these used 57 vCPU-minutes."]}}